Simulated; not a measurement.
{"formula": "TaNbPd6", "space_group": "Pmm2", "property": "orbital make-up of the electronic states", "method": {"name": "r²SCAN, with Löwdin's projections of the states", "program": "our DFT code", "known_error": "In our tests on 61 crystals, our DFT code and VASP agreed within 0.05 eV on a centre and 1 point on a share nine times in ten, but another choice of orbitals often changes a share by 10 to 60% of itself, and typically moves a centre by 0.1 eV, or by 0.3 for an early metal's d and 0.7 for a metal's p."}, "notes": ["Our DFT code projects the states on free atoms' orbitals, made orthogonal by Löwdin's method, and our own script averages over energy, so counts and shares are approximate.", "A shell's centre is the mean energy of the middle 80% of its filled states, over all its element's atoms, and its marks are the means around their 10% and 90% points. Its count includes its share of the bonds, so a formally empty shell has one too.", "Energies are from the Fermi level, and states are counted down to −12 eV, or −17 for Ta 5d and Nb 4d. A shell may have gaps between its marks, so its centre is a mean and needn't be a level. Weight in a distant band can pull a mark far out, and the centre too.", "Densities of states are of both spins, and are converged to about 5%, except beside narrow peaks and in dips. Those at the Fermi level are averaged over about 0.1 eV, so beside a steep edge they take in its tail.", "The rest of the states lies in shells that aren't named, such as most elements' outer s, or in no orbital, as between the atoms. Most metals' empty p shells aren't projected on, so their neighbours' counts and shares take in part of that weight.", "These states are calculated without spin–orbit coupling, which would split Ta 5d."], "structure": {"cell": {"a": 4.566, "b": 5.492, "c": 4.867}, "sites": [["Ta", "1a", 0, 0, 0], ["Nb", "1d", 0.5, 0.5, 0.3101], ["Pd", "1b", 0, 0.5, 0.9959], ["Pd", "1c", 0.5, 0, 0.3129], ["Pd", "2g", 0, 0.2494, 0.4917], ["Pd", "2h", 0.5, 0.2497, 0.8182]], "relaxed_in": "r²SCAN", "starting_structure": "a calculated one from the Open Quantum Materials Database"}, "values": {"filled_shells": {"Ta 5d": {"electrons_per_atom": 3.7, "centre_eV": -3.13, "lower_mark_eV": -5.6, "upper_mark_eV": -0.5}, "Nb 4d": {"electrons_per_atom": 4.0, "centre_eV": -2.94, "lower_mark_eV": -5.6, "upper_mark_eV": -0.4}, "Pd 4d": {"electrons_per_atom": 9.2, "centre_eV": -3.54, "lower_mark_eV": -5.4, "upper_mark_eV": -1.5}}, "states_at_the_fermi_level_per_eV_per_atom": 0.51, "mean_states_per_eV_per_atom_in_ranges_from_the_fermi_level": {"−1.5 to 0 eV": 0.73, "−0.3 to 0 eV": 0.56, "0 to 0.3 eV": 0.5, "0 to 1.5 eV": 0.56}, "shares_at_the_fermi_level_percent": {"Pd 4d": 33, "Nb 4d": 26, "Ta 5d": 19, "the rest": 22}, "states_at_the_fermi_level_per_eV_per_atom_of_its_element": {"Ta 5d": 0.78, "Nb 4d": 1.04, "Pd 4d": 0.22}}, "ground_state": {"method": "r²SCAN", "program": "our DFT code", "energy_above_hull_meV_per_atom": 6, "magnetic_order": "none"}, "notes_on_the_results": {"notes": ["Within 1.5 eV of the Fermi level the density of states, per eV and atom and averaged over about 0.1 eV, is highest (1.33) at −1.25 eV. Within 1.5 eV of the Fermi level it is lowest (0.31) at −0.65 eV."]}, "run_times": {"this_property": ["Our DFT code, r²SCAN single point with density of states (8 atoms, 392 k-points, 2,520-point k-mesh for the density of states): 43 s on 16 vCPUs (AMD EPYC)."]}}